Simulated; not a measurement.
{"material": "PtBi on GaN(000-1)", "family": "contacts to nitride semiconductors", "design": {"semiconductor": "GaN", "face": "(000-1)", "contact": "PtBi"}, "name": "PtBi on GaN(000-1)", "semiconductor": "GaN", "semiconductor_face": "(000-1)", "contact": "PtBi", "contact_structure": "relaxed from COD 9008911", "contact_space_group": "P6_3/mmc", "spin": "none, so any magnetic order is left out", "terminating_element": null, "segregated_element": null, "method": "Periodic cells of alternating semiconductor and contact, each with two interfaces and its own orientation of the contact, which takes the strain. The learned potential PET-MAD chose each cell's endings and arrangement. Our DFT code then relaxed all but the semiconductor's middle in r²SCAN (PAW, 480 eV). A barrier joins r²SCAN's Fermi level to the bulk's HSE06 band edges through the electrostatic potential in that middle, with spin–orbit coupling in the valence edge. It is the named face's, and the interface energy is the mean of that face's and the opposite one's. The interface energy is against the bulk semiconductor and the strained contact, whose strain energy is the learned potential's, at the chemical potentials given, which are in the middle of any range that is left free, and against the pure element for any added atoms. That with no reservoir has each cell at the potentials that favour it least, of those that the two crystals allow. A relaxation has settled once its forces are under 0.12 eV/Å and the next step promises under 0.03 eV, or once they are under 0.35 eV/Å and two steps have gained under 0.03 eV.", "check_against_measurements": {"summary": "This method failed its comparison with measurements on such contacts. Against published electron barriers of 13 contacts on GaN and AlN, it was 1.16 eV off (root mean square), though studies of n-type and p-type layers differ by more than that among themselves. Within one study, the difference between two contacts was 1.00 eV off, which is worse than the 0.42 eV of predicting none. AlGaN₂, BN, most compounds and interface energies are unchecked. That comparison came before the search was made to favour stoichiometric faces, and a rerun of most of its cases was still worse than predicting none. The calculated gaps of GaN and AlN are 3.15 and 5.61 eV, against a measured 3.43 (Liu et al., MRS Proceedings) and 6.02 (Physical Review B 82, 075208, 2010). So these values are this method's, and aren't known to be a real contact's.", "properties": {}}, "notes": ["on this polar face the barrier is rough, as the potential's slope in the semiconductor's middle is followed in a straight line to the face", "every interface is clean and at 0 K; the search lets the outer 3 to 4 Å of each crystal mix, which for a reactive metal can take up most or all of the contact, as that may be only 11 Å thick", "the search is short and can miss the lowest arrangement, and the barriers have no image lowering or band bending", "the k-mesh is shifted to leave out the zone's centre, so states at a band's very edge aren't sampled; a negative barrier means that the Fermi level lies in the band, and its size is rough", "VASP supplied the band edges' small steps from the k-mesh to the true extrema, and the spin–orbit shift", "in choosing the cells, any more or less N than a stoichiometric face has was priced at whichever end of the semiconductor's range of chemical potentials favours it least", "the search could add or remove outer atoms, so the element that meets the contact needn't be the one that usually ends this face"], "electron_barrier_eV": 2.09, "hole_barrier_eV": 1.07, "hse06_band_gap_eV": 3.15, "interface_energy_J_per_m2": 1.66, "interface_energy_with_no_reservoir_J_per_m2": 1.74, "values_are": "means over the cells", "cells_without_a_result": 0, "barrier_standard_error_eV": 0.19, "barrier_standard_error_is": "from the 0.27 eV by which such a contact's cells usually scatter", "chemical_potentials_against_the_elements_eV": {"Ga": -0.65, "N": -0.65, "Pt": -0.28, "Bi": -0.28}, "cells": [{"contact_face": "(0001)", "contact_strains_percent": [-3.6, -3.6], "area_angstrom2": 61.6, "formula": "Bi24Ga63N63Pt21", "electron_barrier_eV": 2.27, "hole_barrier_eV": 0.89, "interface_energy_J_per_m2": 1.57, "rough_electron_barrier_at_the_opposite_face_eV": 0.87, "k_mesh": [4, 4, 1], "largest_force_eV_per_angstrom": 0.09, "relaxation_settled": true, "thickest_mixed_layer_angstrom": 0.0, "contact_atoms": 45, "contact_atoms_over_3.6_angstrom_from_the_semiconductors": 33, "structure_from_the_learned_potential": {"lattice_angstrom": [[6.377, 5.523, 0.0], [-7.971, 2.761, 0.0], [0.608, -0.765, 40.826]], "species": ["Bi", "Bi", "Bi", "Bi", "Pt", "Pt", "Pt", "Pt", "Bi", "Bi", "Pt", "Bi", "Bi", "Ga", "Ga", "Ga", "Ga", "Ga", "Ga", "Ga", "N", "N", "N", "N", "N", "N", "N", "Ga", "Ga", "Ga", "Ga", "Ga", "Ga", "Ga", "N", "N", "N", "N", "N", "N", "N", "Ga", "Ga", "Ga", "Ga", "Ga", "Ga", "Ga", "N", "N", "N", "N", "N", "N", "N", "Ga", "Ga", "Ga", "Ga", "Ga", "Ga", "Ga", "N", "N", "N", "N", "N", "N", "N", "Ga", "Ga", "Ga", "Ga", "Ga", "Ga", "Ga", "N", "N", "N", "N", "N", "N", "N", "Ga", "Ga", "Ga", "Ga", "Ga", "Ga", "Ga", "N", "N", "N", "N", "N", "N", "N", "Ga", "Ga", "Ga", "Ga", "Ga", "Ga", "Ga", "N", "N", "N", "N", "N", "N", "N", "Ga", "Ga", "Ga", "Ga", "Ga", "Ga", "Ga", "N", "N", "N", "N", "N", "N", "N", "Ga", "Ga", "Ga", "Ga", "Ga", "Ga", "Ga", "N", "N", "N", "N", "N", "N", "N", "Bi", "Bi", "Bi", "Bi", "Pt", "Pt", "Pt", "Pt", "Bi", "Bi", "Bi", "Bi", "Pt", "Pt", "Pt", "Pt", "Bi", "Bi", "Bi", "Bi", "Pt", "Pt", "Pt", "Pt", "Bi", "Bi", "Bi", "Bi", "Pt", "Pt", "Pt", "Pt"], "cartesian_positions_angstrom": [[1.922, 6.6, -16.5], [-5.199, 5.212, -16.477], [5.819, 5.192, -16.329], [-1.363, 3.722, -16.291], [-5.996, 2.933, -15.133], [1.194, 4.306, -15.094], [6.077, 5.394, -13.424], [-1.421, 3.182, -13.389], [3.367, 5.086, -13.366], [-0.339, 5.852, -13.327], [-3.11, 5.542, -13.218], [1.092, 2.213, -13.264], [-4.092, 2.986, -13.233], [6.322, 5.5, -10.885], [-1.573, 2.788, -10.871], [-3.185, 5.511, -10.749], [3.174, 5.514, -10.634], [0.006, 5.538, -10.605], [-4.775, 2.76, -10.586], [1.608, 2.735, -10.552], [-1.6, 0.946, -10.116], [-1.613, 6.452, -10.065], [-6.414, 3.634, -10.063], [-3.158, 3.684, -10.052], [0.008, 3.682, -10.052], [3.201, 3.662, -10.03], [1.598, 6.443, -10.007], [-1.586, 0.932, -8.138], [-1.608, 6.454, -8.102], [-3.169, 3.683, -8.095], [-6.394, 3.658, -8.078], [-0.011, 3.679, -8.075], [3.2, 3.669, -8.058], [1.599, 6.437, -8.038], [1.59, 2.75, -7.475], [-4.778, 2.766, -7.47], [3.205, 5.519, -7.472], [-0.012, 5.524, -7.468], [6.361, 5.522, -7.469], [-1.592, 2.752, -7.466], [-3.181, 5.515, -7.457], [-4.78, 2.765, -5.5], [-3.184, 5.52, -5.497], [-1.594, 2.756, -5.503], [-0.005, 5.522, -5.499], [-0.006, -0.0, -5.505], [1.593, 2.758, -5.502], [3.197, 5.523, -5.502], [-6.38, 3.678, -4.88], [3.188, 3.68, -4.881], [-3.186, 3.679, -4.875], [-1.595, 6.445, -4.874], [-1.593, 0.92, -4.872], [-0.001, 3.68, -4.879], [1.595, 6.441, -4.883], [-6.377, 3.682, -2.917], [3.188, 3.682, -2.917], [-3.188, 3.682, -2.917], [-1.594, 6.443, -2.917], [-1.594, 0.92, -2.917], [0.0, 3.682, -2.917], [1.594, 6.443, -2.917], [-4.783, 2.761, -2.277], [-3.188, 5.522, -2.277], [-1.594, 2.761, -2.277], [0.0, 5.522, -2.277], [0.0, 0.0, -2.277], [1.594, 2.761, -2.277], [3.188, 5.522, -2.277], [-4.783, 2.761, -0.32], [-3.188, 5.522, -0.32], [-1.594, 2.761, -0.32], [0.0, 5.522, -0.32], [0.0, 0.0, -0.32], [1.594, 2.761, -0.32], [3.188, 5.522, -0.32], [-6.377, 3.682, 0.32], [3.188, 3.682, 0.32], [-3.188, 3.682, 0.32], [-1.594, 6.443, 0.32], [-1.594, 0.92, 0.32], [0.0, 3.682, 0.32], [1.594, 6.443, 0.32], [-6.377, 3.682, 2.277], [3.188, 3.682, 2.277], [-3.188, 3.682, 2.277], [-1.594, 6.443, 2.277], [-1.594, 0.92, 2.277], [0.0, 3.682, 2.277], [1.594, 6.443, 2.277], [-4.783, 2.761, 2.917], [-3.188, 5.522, 2.917], [-1.594, 2.761, 2.917], [0.0, 5.522, 2.917], [0.0, 0.0, 2.917], [1.594, 2.761, 2.917], [3.188, 5.522, 2.917], [-4.784, 2.763, 4.872], [-3.184, 5.525, 4.872], [-1.593, 2.764, 4.874], [-0.001, 5.525, 4.87], [0.003, 0.003, 4.874], [1.595, 2.766, 4.872], [3.192, 5.524, 4.876], [-6.375, 3.687, 5.502], [3.192, 3.678, 5.498], [-3.191, 3.684, 5.499], [-1.59, 6.446, 5.514], [-1.59, 0.924, 5.502], [-0.0, 3.687, 5.51], [1.59, 6.442, 5.501], [1.593, 6.43, 7.458], [-3.194, 3.693, 7.455], [-0.007, 3.69, 7.473], [-1.583, 6.454, 7.479], [-6.372, 3.69, 7.462], [3.189, 3.672, 7.458], [-1.585, 0.928, 7.468], [3.192, 5.513, 8.04], [-1.611, 2.779, 8.074], [-7.953, 2.773, 8.091], [-4.782, 2.746, 8.074], [1.583, 2.768, 8.093], [-3.175, 5.532, 8.093], [0.001, 5.523, 8.14], [3.27, 5.474, 9.992], [-1.686, 2.741, 10.038], [0.017, 0.105, 10.069], [-4.789, 2.728, 10.031], [-3.195, 5.546, 10.068], [1.609, 2.776, 10.073], [0.009, 5.514, 10.118], [-1.601, 0.937, 10.589], [3.194, 3.671, 10.674], [1.657, 6.382, 10.662], [-6.312, 3.712, 10.703], [-3.261, 3.709, 10.687], [-1.571, 6.512, 10.687], [-0.067, 3.651, 10.687], [-4.718, 4.36, 12.659], [2.373, 5.876, 12.847], [-0.578, 3.127, 12.889], [-1.52, 7.05, 12.922], [-1.504, 0.732, 14.149], [-5.497, 2.132, 14.265], [1.682, 3.55, 14.298], [-2.282, 4.842, 14.283], [-3.093, 2.556, 15.687], [4.085, 3.96, 15.696], [0.891, 1.213, 15.714], [0.102, 5.35, 15.806], [-2.317, 4.875, 17.189], [1.698, 3.488, 17.215], [-5.465, 2.144, 17.204], [-1.499, 0.729, 17.139], [-0.714, 3.028, 18.618], [-4.677, 4.428, 18.639], [2.504, 5.8, 18.625], [-1.5, 7.189, 18.615], [-2.291, 4.885, 20.083], [1.693, 3.506, 20.083], [-5.471, 2.126, 20.074], [-1.506, 0.732, 20.072], [0.084, 5.344, 21.528], [4.111, 3.946, 21.546], [-3.049, 2.593, 21.546], [0.864, 1.201, 21.524], [-2.184, 4.879, 23.079], [1.624, 3.483, 22.933], [-5.537, 2.135, 22.903], [-1.439, 0.728, 23.028]]}, "structure_relaxed_in_r2scan": {"lattice_angstrom": [[6.377, 5.523, 0.0], [-7.971, 2.761, 0.0], [0.63, -0.781, 40.87]], "species": ["Bi", "Bi", "Bi", "Bi", "Pt", "Pt", "Pt", "Pt", "Bi", "Bi", "Pt", "Bi", "Bi", "Ga", "Ga", "Ga", "Ga", "Ga", "Ga", "Ga", "N", "N", "N", "N", "N", "N", "N", "Ga", "Ga", "Ga", "Ga", "Ga", "Ga", "Ga", "N", "N", "N", "N", "N", "N", "N", "Ga", "Ga", "Ga", "Ga", "Ga", "Ga", "Ga", "N", "N", "N", "N", "N", "N", "N", "Ga", "Ga", "Ga", "Ga", "Ga", "Ga", "Ga", "N", "N", "N", "N", "N", "N", "N", "Ga", "Ga", "Ga", "Ga", "Ga", "Ga", "Ga", "N", "N", "N", "N", "N", "N", "N", "Ga", "Ga", "Ga", "Ga", "Ga", "Ga", "Ga", "N", "N", "N", "N", "N", "N", "N", "Ga", "Ga", "Ga", "Ga", "Ga", "Ga", "Ga", "N", "N", "N", "N", "N", "N", "N", "Ga", "Ga", "Ga", "Ga", "Ga", "Ga", "Ga", "N", "N", "N", "N", "N", "N", "N", "Ga", "Ga", "Ga", "Ga", "Ga", "Ga", "Ga", "N", "N", "N", "N", "N", "N", "N", "Bi", "Bi", "Bi", "Bi", "Pt", "Pt", "Pt", "Pt", "Bi", "Bi", "Bi", "Bi", "Pt", "Pt", "Pt", "Pt", "Bi", "Bi", "Bi", "Bi", "Pt", "Pt", "Pt", "Pt", "Bi", "Bi", "Bi", "Bi", "Pt", "Pt", "Pt", "Pt"], "cartesian_positions_angstrom": [[1.894, 6.62, -16.545], [-5.23, 5.237, -16.526], [5.792, 5.217, -16.344], [-1.35, 3.738, -16.307], [-6.011, 2.963, -15.156], [1.254, 4.346, -15.086], [6.086, 5.458, -13.392], [-1.423, 3.097, -13.353], [3.415, 5.029, -13.378], [-0.368, 5.847, -13.378], [-3.069, 5.519, -13.177], [1.121, 2.241, -13.287], [-4.096, 3.031, -13.264], [6.332, 5.509, -10.868], [-1.573, 2.78, -10.844], [-3.194, 5.51, -10.725], [3.168, 5.51, -10.667], [0.001, 5.543, -10.656], [-4.766, 2.762, -10.627], [1.602, 2.735, -10.577], [-1.603, 0.939, -10.11], [-1.615, 6.458, -10.068], [-6.405, 3.638, -10.06], [-3.152, 3.682, -10.042], [0.004, 3.688, -10.057], [3.19, 3.66, -10.024], [1.597, 6.443, -10.019], [-1.59, 0.928, -8.141], [-1.606, 6.453, -8.111], [-3.17, 3.681, -8.095], [-6.392, 3.66, -8.091], [-0.012, 3.682, -8.09], [3.195, 3.67, -8.066], [1.597, 6.439, -8.062], [1.587, 2.751, -7.469], [-4.779, 2.765, -7.465], [3.2, 5.521, -7.467], [-0.01, 5.525, -7.465], [6.362, 5.522, -7.465], [-1.591, 2.751, -7.46], [-3.181, 5.518, -7.454], [-4.782, 2.764, -5.504], [-3.185, 5.52, -5.5], [-1.594, 2.755, -5.505], [-0.004, 5.522, -5.504], [-0.006, -0.001, -5.507], [1.591, 2.757, -5.505], [3.194, 5.523, -5.505], [-6.38, 3.679, -4.878], [3.187, 3.68, -4.88], [-3.187, 3.679, -4.876], [-1.594, 6.444, -4.875], [-1.595, 0.919, -4.873], [-0.001, 3.681, -4.878], [1.595, 6.442, -4.881], [-6.377, 3.682, -2.917], [3.188, 3.682, -2.917], [-3.188, 3.682, -2.917], [-1.594, 6.443, -2.917], [-1.594, 0.92, -2.917], [0.0, 3.682, -2.917], [1.594, 6.443, -2.917], [-4.783, 2.761, -2.277], [-3.188, 5.522, -2.277], [-1.594, 2.761, -2.277], [0.0, 5.522, -2.277], [0.0, 0.0, -2.277], [1.594, 2.761, -2.277], [3.188, 5.522, -2.277], [-4.783, 2.761, -0.32], [-3.188, 5.522, -0.32], [-1.594, 2.761, -0.32], [0.0, 5.522, -0.32], [0.0, 0.0, -0.32], [1.594, 2.761, -0.32], [3.188, 5.522, -0.32], [-6.377, 3.682, 0.32], [3.188, 3.682, 0.32], [-3.188, 3.682, 0.32], [-1.594, 6.443, 0.32], [-1.594, 0.92, 0.32], [0.0, 3.682, 0.32], [1.594, 6.443, 0.32], [-6.377, 3.682, 2.277], [3.188, 3.682, 2.277], [-3.188, 3.682, 2.277], [-1.594, 6.443, 2.277], [-1.594, 0.92, 2.277], [0.0, 3.682, 2.277], [1.594, 6.443, 2.277], [-4.783, 2.761, 2.917], [-3.188, 5.522, 2.917], [-1.594, 2.761, 2.917], [0.0, 5.522, 2.917], [0.0, 0.0, 2.917], [1.594, 2.761, 2.917], [3.188, 5.522, 2.917], [-4.782, 2.759, 4.876], [-3.182, 5.523, 4.877], [-1.592, 2.762, 4.881], [0.0, 5.522, 4.875], [0.004, 0.0, 4.88], [1.594, 2.763, 4.877], [3.193, 5.521, 4.882], [-6.372, 3.684, 5.5], [3.192, 3.675, 5.497], [-3.191, 3.684, 5.498], [-1.587, 6.443, 5.512], [-1.589, 0.922, 5.502], [0.002, 3.686, 5.509], [1.593, 6.439, 5.501], [1.596, 6.424, 7.461], [-3.193, 3.69, 7.457], [-0.005, 3.687, 7.475], [-1.576, 6.451, 7.479], [-6.366, 3.685, 7.462], [3.193, 3.667, 7.457], [-1.583, 0.924, 7.47], [3.196, 5.504, 8.046], [-1.61, 2.776, 8.072], [-7.947, 2.771, 8.088], [-4.778, 2.739, 8.078], [1.587, 2.765, 8.092], [-3.169, 5.53, 8.094], [0.006, 5.519, 8.147], [3.286, 5.457, 9.997], [-1.692, 2.731, 10.033], [0.024, 0.109, 10.061], [-4.782, 2.714, 10.034], [-3.181, 5.539, 10.065], [1.609, 2.77, 10.065], [0.017, 5.507, 10.125], [-1.593, 0.932, 10.588], [3.201, 3.646, 10.698], [1.669, 6.364, 10.684], [-6.298, 3.71, 10.714], [-3.262, 3.707, 10.7], [-1.559, 6.514, 10.698], [-0.064, 3.642, 10.695], [-4.71, 4.406, 12.618], [2.383, 5.883, 12.841], [-0.585, 3.127, 12.863], [-1.513, 7.081, 12.895], [-1.507, 0.743, 14.133], [-5.517, 2.125, 14.253], [1.643, 3.583, 14.304], [-2.271, 4.865, 14.226], [-3.131, 2.587, 15.676], [4.077, 3.952, 15.687], [0.87, 1.218, 15.69], [0.063, 5.359, 15.805], [-2.31, 4.885, 17.195], [1.713, 3.495, 17.212], [-5.479, 2.147, 17.209], [-1.503, 0.755, 17.107], [-0.689, 3.036, 18.622], [-4.654, 4.432, 18.633], [2.529, 5.812, 18.627], [-1.491, 7.209, 18.625], [-2.306, 4.888, 20.092], [1.716, 3.504, 20.092], [-5.453, 2.131, 20.095], [-1.517, 0.745, 20.071], [0.044, 5.331, 21.511], [4.078, 3.95, 21.543], [-3.086, 2.592, 21.534], [0.827, 1.198, 21.499], [-2.177, 4.867, 23.119], [1.566, 3.46, 22.968], [-5.619, 2.122, 22.932], [-1.437, 0.749, 23.054]]}}, {"contact_face": "(10-10)", "contact_strains_percent": [-0.5, -2.9], "area_angstrom2": 70.4, "formula": "Bi24Ga72N72Pt26", "electron_barrier_eV": 1.9, "hole_barrier_eV": 1.25, "interface_energy_J_per_m2": 1.75, "rough_electron_barrier_at_the_opposite_face_eV": 1.24, "k_mesh": [6, 2, 1], "largest_force_eV_per_angstrom": 0.084, "relaxation_settled": true, "thickest_mixed_layer_angstrom": 0.0, "contact_atoms": 50, "contact_atoms_over_3.6_angstrom_from_the_semiconductors": 36, "structure_from_the_learned_potential": {"lattice_angstrom": [[4.783, 2.761, 0.0], [-6.377, 11.045, 0.0], [-0.616, -3.619, 39.754]], "species": ["Bi", "Bi", "Bi", "Bi", "Bi", "Bi", "Pt", "Pt", "Pt", "Pt", "Pt", "Pt", "Pt", "Pt", "Ga", "Ga", "Ga", "Ga", "Ga", "Ga", "Ga", "Ga", "N", "N", "N", "N", "N", "N", "N", "N", "Ga", "Ga", "Ga", "Ga", "Ga", "Ga", "Ga", "Ga", "N", "N", "N", "N", "N", "N", "N", "N", "Ga", "Ga", "Ga", "Ga", "Ga", "Ga", "Ga", "Ga", "N", "N", "N", "N", "N", "N", "N", "N", "Ga", "Ga", "Ga", "Ga", "Ga", "Ga", "Ga", "Ga", "N", "N", "N", "N", "N", "N", "N", "N", "Ga", "Ga", "Ga", "Ga", "Ga", "Ga", "Ga", "Ga", "N", "N", "N", "N", "N", "N", "N", "N", "Ga", "Ga", "Ga", "Ga", "Ga", "Ga", "Ga", "Ga", "N", "N", "N", "N", "N", "N", "N", "N", "Ga", "Ga", "Ga", "Ga", "Ga", "Ga", "Ga", "Ga", "N", "N", "N", "N", "N", "N", "N", "N", "Ga", "Ga", "Ga", "Ga", "Ga", "Ga", "Ga", "Ga", "N", "N", "N", "N", "N", "N", "N", "N", "Ga", "Ga", "Ga", "Ga", "Ga", "Ga", "Ga", "Ga", "N", "N", "N", "N", "N", "N", "N", "N", "Bi", "Bi", "Bi", "Bi", "Bi", "Bi", "Pt", "Pt", "Pt", "Pt", "Pt", "Pt", "Bi", "Bi", "Bi", "Bi", "Bi", "Bi", "Pt", "Pt", "Pt", "Pt", "Pt", "Pt", "Bi", "Bi", "Bi", "Bi", "Bi", "Bi", "Pt", "Pt", "Pt", "Pt", "Pt", "Pt"], "cartesian_positions_angstrom": [[-2.987, 11.974, -15.689], [-0.88, 8.283, -15.635], [1.24, 4.632, -15.641], [-2.198, 5.082, -14.456], [-4.331, 8.739, -14.244], [-0.123, 1.443, -14.252], [-4.1, 11.299, -13.15], [2.147, 3.01, -13.083], [-2.218, 7.449, -13.109], [-1.829, 12.797, -13.02], [0.377, 8.283, -12.943], [-0.423, 3.833, -12.913], [1.638, 5.649, -12.921], [-1.563, 10.116, -12.746], [0.051, 5.52, -10.806], [-1.589, 2.805, -10.76], [-3.174, 11.018, -10.75], [-1.594, 8.292, -10.739], [1.575, 8.298, -10.73], [-6.365, 11.017, -10.706], [1.627, 2.779, -10.685], [-0.094, 10.987, -10.677], [-1.572, 6.418, -10.127], [-4.777, 11.96, -10.085], [-3.254, 9.16, -10.095], [3.231, 3.72, -10.078], [0.027, 3.687, -10.044], [1.607, 6.465, -10.04], [-1.626, 11.958, -9.991], [-0.015, 9.185, -9.986], [-1.586, 6.431, -8.132], [3.205, 3.698, -8.105], [1.598, 0.916, -8.104], [-3.21, 9.186, -8.111], [0.007, 3.687, -8.088], [1.599, 6.445, -8.089], [-1.606, 11.959, -8.051], [-0.005, 9.194, -8.05], [1.61, 2.761, -7.48], [-1.612, 8.267, -7.476], [0.003, 5.526, -7.468], [-1.588, 2.766, -7.461], [-3.201, 11.025, -7.464], [-3.177, 5.522, -7.46], [0.002, 0.005, -7.461], [-0.009, 11.038, -7.443], [-4.784, 8.282, -5.493], [-3.194, 11.038, -5.505], [-3.182, 5.522, -5.505], [-1.6, 8.276, -5.512], [-1.591, 2.762, -5.505], [0.001, 5.525, -5.509], [0.0, 0.005, -5.504], [1.6, 2.762, -5.514], [-1.6, 11.966, -4.875], [-4.782, 11.967, -4.874], [-0.003, 9.197, -4.877], [-3.188, 9.2, -4.87], [1.596, 6.442, -4.874], [-1.592, 6.441, -4.87], [3.188, 3.682, -4.873], [0.004, 3.682, -4.877], [-1.594, 11.965, -2.917], [-4.783, 11.965, -2.917], [0.0, 9.204, -2.917], [-3.188, 9.204, -2.917], [1.594, 6.443, -2.917], [-1.594, 6.443, -2.917], [3.188, 3.682, -2.917], [0.0, 3.682, -2.917], [-4.783, 8.284, -2.277], [-3.188, 11.045, -2.277], [-3.188, 5.522, -2.277], [-1.594, 8.284, -2.277], [-1.594, 2.761, -2.277], [0.0, 5.522, -2.277], [0.0, 0.0, -2.277], [1.594, 2.761, -2.277], [-4.783, 8.284, -0.32], [-3.188, 11.045, -0.32], [-3.188, 5.522, -0.32], [-1.594, 8.284, -0.32], [-1.594, 2.761, -0.32], [0.0, 5.522, -0.32], [0.0, 0.0, -0.32], [1.594, 2.761, -0.32], [-1.594, 11.965, 0.32], [-4.783, 11.965, 0.32], [0.0, 9.204, 0.32], [-3.188, 9.204, 0.32], [1.594, 6.443, 0.32], [-1.594, 6.443, 0.32], [3.188, 3.682, 0.32], [0.0, 3.682, 0.32], [-1.594, 11.965, 2.277], [-4.783, 11.965, 2.277], [0.0, 9.204, 2.277], [-3.188, 9.204, 2.277], [1.594, 6.443, 2.277], [-1.594, 6.443, 2.277], [3.188, 3.682, 2.277], [0.0, 3.682, 2.277], [-4.783, 8.284, 2.917], [-3.188, 11.045, 2.917], [-3.188, 5.522, 2.917], [-1.594, 8.284, 2.917], [-1.594, 2.761, 2.917], [0.0, 5.522, 2.917], [0.0, 0.0, 2.917], [1.594, 2.761, 2.917], [-4.773, 8.282, 4.868], [-3.184, 11.05, 4.863], [-3.186, 5.519, 4.88], [-1.59, 8.277, 4.871], [-1.598, 2.769, 4.88], [-0.006, 5.522, 4.878], [0.001, 0.013, 4.868], [1.588, 2.772, 4.871], [-1.587, 11.972, 5.472], [-4.776, 11.975, 5.495], [-0.0, 9.199, 5.501], [-3.178, 9.208, 5.495], [1.582, 6.438, 5.52], [-1.594, 6.44, 5.533], [3.182, 3.687, 5.501], [-0.005, 3.686, 5.532], [-1.569, 11.983, 7.413], [1.61, 0.939, 7.448], [-3.167, 9.213, 7.448], [3.174, 3.695, 7.457], [0.002, 9.191, 7.458], [-1.597, 6.434, 7.505], [-0.013, 3.688, 7.504], [1.565, 6.429, 7.485], [-3.154, 11.068, 8.053], [-4.768, 8.286, 8.022], [0.005, 0.017, 8.021], [-1.598, 8.287, 8.124], [1.592, 2.761, 8.121], [-3.196, 5.506, 8.096], [3.167, 5.53, 8.097], [-0.021, 5.514, 8.191], [-3.083, 11.112, 10.002], [4.759, 2.808, 9.959], [0.024, 11.011, 9.959], [-1.566, 8.341, 10.106], [1.652, 2.765, 10.103], [1.543, 8.228, 10.058], [3.108, 5.512, 10.06], [-0.03, 5.51, 10.214], [-3.235, 9.275, 10.654], [-1.488, 12.032, 10.627], [-4.751, 11.897, 10.652], [0.03, 9.234, 10.662], [3.221, 3.698, 10.662], [-0.027, 3.614, 10.73], [1.564, 6.431, 10.762], [-1.67, 6.462, 10.732], [-4.727, 10.168, 12.354], [-2.783, 7.064, 12.69], [-0.052, 2.362, 12.694], [1.017, 6.119, 13.446], [3.077, 2.334, 13.722], [-1.239, 9.797, 13.728], [-3.496, 10.881, 15.072], [-3.64, 5.74, 14.957], [-1.638, 2.28, 14.955], [-1.233, 7.224, 15.029], [0.848, 3.629, 15.03], [-5.882, 9.499, 15.17], [0.634, 1.04, 16.345], [-1.399, 4.727, 16.314], [-3.577, 8.327, 16.355], [2.018, 4.265, 17.597], [-0.098, 7.923, 17.605], [-2.28, 11.572, 17.658], [-2.626, 4.031, 18.91], [-4.778, 7.673, 18.95], [-0.529, 0.316, 18.924], [-0.24, 5.406, 18.935], [-2.387, 9.047, 18.931], [1.852, 1.709, 18.908], [-0.385, 2.864, 20.228], [-2.5, 6.541, 20.272], [-4.658, 10.209, 20.261], [0.936, 6.087, 21.469], [-1.202, 9.746, 21.503], [3.054, 2.38, 21.47], [-3.718, 5.836, 22.805], [-5.87, 9.512, 22.831], [-1.598, 2.162, 22.746], [-1.297, 7.212, 22.871], [-3.476, 10.928, 22.848], [0.789, 3.538, 22.78]]}, "structure_relaxed_in_r2scan": {"lattice_angstrom": [[4.783, 2.761, 0.0], [-6.377, 11.045, 0.0], [-0.635, -3.624, 39.725]], "species": ["Bi", "Bi", "Bi", "Bi", "Bi", "Bi", "Pt", "Pt", "Pt", "Pt", "Pt", "Pt", "Pt", "Pt", "Ga", "Ga", "Ga", "Ga", "Ga", "Ga", "Ga", "Ga", "N", "N", "N", "N", "N", "N", "N", "N", "Ga", "Ga", "Ga", "Ga", "Ga", "Ga", "Ga", "Ga", "N", "N", "N", "N", "N", "N", "N", "N", "Ga", "Ga", "Ga", "Ga", "Ga", "Ga", "Ga", "Ga", "N", "N", "N", "N", "N", "N", "N", "N", "Ga", "Ga", "Ga", "Ga", "Ga", "Ga", "Ga", "Ga", "N", "N", "N", "N", "N", "N", "N", "N", "Ga", "Ga", "Ga", "Ga", "Ga", "Ga", "Ga", "Ga", "N", "N", "N", "N", "N", "N", "N", "N", "Ga", "Ga", "Ga", "Ga", "Ga", "Ga", "Ga", "Ga", "N", "N", "N", "N", "N", "N", "N", "N", "Ga", "Ga", "Ga", "Ga", "Ga", "Ga", "Ga", "Ga", "N", "N", "N", "N", "N", "N", "N", "N", "Ga", "Ga", "Ga", "Ga", "Ga", "Ga", "Ga", "Ga", "N", "N", "N", "N", "N", "N", "N", "N", "Ga", "Ga", "Ga", "Ga", "Ga", "Ga", "Ga", "Ga", "N", "N", "N", "N", "N", "N", "N", "N", "Bi", "Bi", "Bi", "Bi", "Bi", "Bi", "Pt", "Pt", "Pt", "Pt", "Pt", "Pt", "Bi", "Bi", "Bi", "Bi", "Bi", "Bi", "Pt", "Pt", "Pt", "Pt", "Pt", "Pt", "Bi", "Bi", "Bi", "Bi", "Bi", "Bi", "Pt", "Pt", "Pt", "Pt", "Pt", "Pt"], "cartesian_positions_angstrom": [[-2.968, 11.986, -15.749], [-0.862, 8.285, -15.677], [1.27, 4.633, -15.673], [-2.155, 5.086, -14.423], [-4.325, 8.754, -14.273], [-0.065, 1.438, -14.281], [-4.023, 11.302, -13.197], [2.183, 2.978, -13.072], [-2.162, 7.533, -13.191], [-1.786, 12.845, -13.01], [0.439, 8.321, -12.938], [-0.373, 3.791, -12.912], [1.661, 5.617, -12.9], [-1.514, 10.166, -12.729], [0.052, 5.508, -10.8], [-1.597, 2.808, -10.767], [-3.196, 11.016, -10.768], [-1.608, 8.29, -10.79], [1.555, 8.299, -10.708], [-6.377, 11.016, -10.693], [1.619, 2.782, -10.686], [-0.117, 10.983, -10.678], [-1.576, 6.416, -10.142], [-4.789, 11.966, -10.083], [-3.268, 9.157, -10.11], [3.223, 3.724, -10.072], [0.022, 3.683, -10.034], [1.598, 6.469, -10.031], [-1.651, 11.957, -9.985], [-0.036, 9.18, -9.981], [-1.592, 6.433, -8.147], [3.198, 3.698, -8.106], [1.592, 0.916, -8.109], [-3.217, 9.185, -8.129], [-0.002, 3.685, -8.087], [1.592, 6.444, -8.088], [-1.616, 11.959, -8.052], [-0.016, 9.191, -8.055], [1.603, 2.761, -7.476], [-1.623, 8.265, -7.476], [-0.007, 5.527, -7.467], [-1.596, 2.766, -7.454], [-3.21, 11.022, -7.462], [-3.182, 5.524, -7.462], [-0.004, 0.006, -7.457], [-0.015, 11.039, -7.445], [-4.787, 8.281, -5.496], [-3.199, 11.035, -5.505], [-3.185, 5.522, -5.507], [-1.607, 8.274, -5.514], [-1.596, 2.762, -5.501], [-0.005, 5.525, -5.508], [-0.003, 0.003, -5.502], [1.596, 2.761, -5.512], [-1.603, 11.964, -4.876], [-4.784, 11.967, -4.874], [-0.007, 9.196, -4.879], [-3.192, 9.199, -4.87], [1.592, 6.443, -4.874], [-1.596, 6.441, -4.87], [3.186, 3.682, -4.872], [0.002, 3.682, -4.877], [-1.594, 11.965, -2.917], [-4.783, 11.965, -2.917], [0.0, 9.204, -2.917], [-3.188, 9.204, -2.917], [1.594, 6.443, -2.917], [-1.594, 6.443, -2.917], [3.188, 3.682, -2.917], [0.0, 3.682, -2.917], [-4.783, 8.284, -2.277], [-3.188, 11.045, -2.277], [-3.188, 5.522, -2.277], [-1.594, 8.284, -2.277], [-1.594, 2.761, -2.277], [0.0, 5.522, -2.277], [0.0, 0.0, -2.277], [1.594, 2.761, -2.277], [-4.783, 8.284, -0.32], [-3.188, 11.045, -0.32], [-3.188, 5.522, -0.32], [-1.594, 8.284, -0.32], [-1.594, 2.761, -0.32], [0.0, 5.522, -0.32], [0.0, 0.0, -0.32], [1.594, 2.761, -0.32], [-1.594, 11.965, 0.32], [-4.783, 11.965, 0.32], [0.0, 9.204, 0.32], [-3.188, 9.204, 0.32], [1.594, 6.443, 0.32], [-1.594, 6.443, 0.32], [3.188, 3.682, 0.32], [0.0, 3.682, 0.32], [-1.594, 11.965, 2.277], [-4.783, 11.965, 2.277], [0.0, 9.204, 2.277], [-3.188, 9.204, 2.277], [1.594, 6.443, 2.277], [-1.594, 6.443, 2.277], [3.188, 3.682, 2.277], [0.0, 3.682, 2.277], [-4.783, 8.284, 2.917], [-3.188, 11.045, 2.917], [-3.188, 5.522, 2.917], [-1.594, 8.284, 2.917], [-1.594, 2.761, 2.917], [0.0, 5.522, 2.917], [0.0, 0.0, 2.917], [1.594, 2.761, 2.917], [-4.777, 8.28, 4.871], [-3.187, 11.048, 4.866], [-3.19, 5.517, 4.882], [-1.594, 8.276, 4.874], [-1.602, 2.766, 4.882], [-0.011, 5.519, 4.88], [-0.002, 0.01, 4.871], [1.585, 2.769, 4.874], [-1.589, 11.971, 5.476], [-4.778, 11.973, 5.498], [-0.003, 9.198, 5.503], [-3.182, 9.208, 5.499], [1.578, 6.436, 5.518], [-1.599, 6.44, 5.533], [3.179, 3.686, 5.502], [-0.007, 3.683, 5.532], [-1.575, 11.981, 7.417], [1.603, 0.935, 7.453], [-3.175, 9.212, 7.454], [3.168, 3.69, 7.458], [-0.007, 9.189, 7.459], [-1.608, 6.433, 7.506], [-0.02, 3.682, 7.506], [1.557, 6.426, 7.482], [-3.16, 11.067, 8.066], [-4.774, 8.282, 8.032], [-0.002, 0.015, 8.031], [-1.606, 8.286, 8.131], [1.586, 2.757, 8.131], [-3.206, 5.501, 8.101], [3.156, 5.525, 8.1], [-0.03, 5.51, 8.186], [-3.084, 11.112, 10.012], [4.744, 2.801, 9.969], [0.01, 11.001, 9.969], [-1.578, 8.335, 10.112], [1.64, 2.761, 10.111], [1.52, 8.221, 10.061], [3.09, 5.5, 10.058], [-0.054, 5.499, 10.196], [-3.246, 9.274, 10.674], [-1.494, 12.03, 10.651], [-4.758, 11.892, 10.677], [0.013, 9.228, 10.688], [3.21, 3.692, 10.686], [-0.046, 3.61, 10.731], [1.538, 6.417, 10.769], [-1.686, 6.452, 10.734], [-4.719, 10.164, 12.349], [-2.749, 7.011, 12.703], [-0.097, 2.404, 12.694], [1.086, 6.164, 13.35], [3.122, 2.327, 13.744], [-1.213, 9.827, 13.75], [-3.467, 10.894, 15.047], [-3.587, 5.726, 15.009], [-1.633, 2.325, 14.992], [-1.189, 7.242, 15.02], [0.881, 3.649, 15.003], [-5.84, 9.519, 15.206], [0.638, 1.071, 16.32], [-1.342, 4.754, 16.326], [-3.547, 8.322, 16.335], [2.053, 4.273, 17.588], [-0.073, 7.943, 17.594], [-2.278, 11.574, 17.618], [-2.606, 4.042, 18.886], [-4.77, 7.703, 18.941], [-0.503, 0.302, 18.911], [-0.209, 5.416, 18.908], [-2.372, 9.053, 18.885], [1.856, 1.716, 18.874], [-0.38, 2.878, 20.217], [-2.486, 6.536, 20.245], [-4.646, 10.216, 20.242], [0.94, 6.076, 21.447], [-1.196, 9.746, 21.462], [3.045, 2.386, 21.443], [-3.713, 5.825, 22.748], [-5.886, 9.509, 22.763], [-1.591, 2.155, 22.693], [-1.292, 7.196, 22.828], [-3.489, 10.923, 22.783], [0.794, 3.545, 22.792]]}}], "notes_on_the_results": {"notes": ["the search could add or remove atoms at the chemical potentials given, as if from a reservoir, and the interface energy includes what that gained; had the two crystals been their only source, with pure elements left over, the same cells would give 1.74 J/m², or less if those elements reacted in turn"]}, "run_times": ["structure search with the learned potential PET-MAD, 2 runs (171 to 194 atoms): 685 to 759 s each on 16 vCPUs (AMD EPYC).", "r²SCAN relaxation in our DFT code, 2 runs (171 to 194 atoms): 155 to 236 s each on 16 vCPUs (AMD EPYC).", "r²SCAN single point in our DFT code (171 atoms): 1,275 s on 16 vCPUs (AMD EPYC).", "r²SCAN single point in our DFT code (194 atoms): 304 s on 16 vCPUs (AMD EPYC)."]}